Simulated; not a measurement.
{"what": "One Ar atom of 50 eV hits bare amorphous InGaZnO₄, along the normal, as an ion from a plasma would", "aimed_at": "a point 0.1 Å from the middle of the widest gap between the top atoms", "series": "Other records change one of the energy, the projectile, the angle, the aim and the surface.", "method": "Born–Oppenheimer dynamics on r²SCAN forces from plane-wave PAW DFT in VASP, at a cutoff of 400 eV, with the PAW files O_GW_new, Zn_GW, In_d_GW, Ga_d_GW, H_GW and Ar_GW, the Γ point, Gaussian smearing of 0.08 eV and no dipole correction. Our script moved the atoms by velocity Verlet, with a varying time step. The slab was relaxed in r²SCAN, to forces of 0.04 eV/Å, and starts at rest, with no thermal or zero-point motion. The Ar arrives as a neutral atom with 50 eV far from the surface, and stands for an ion that has been neutralised on its way in. The atoms at the slab's back are on weak springs, with friction and a mass of at least 16 daltons, so that they take up the shock as a deep solid would. Atoms over 6.1 Å to the side of the first contact have a weaker friction, which takes up what would have spread sideways, unless the projectile has touched them or they're off their sites. Spin-polarised states are tried as atoms come loose. They're also tried every 70 steps while a bond is broken. From 241 fs on, up to 32 more trials come every four steps while a recoil of B, C, N, O, S, Se, Mo or W that has been torn from its bonds has no moment, or has come back with a high spin (when a lower one is tried), and up to 20 of them every ten steps while a bond is broken and there's no spin. A torn recoil counts as loose. If a trial's state is lower, and the atom or group that gains the moment is loose, that gets the difference back as motion, having been pulled back by too high a state. Otherwise the difference is lost. Whatever comes clear of the slab is taken out of the cell, and its energy is corrected for the rest of its way by calculating it and the slab apart. The run ends 60 fs after the last atom had 1 eV or was on its way out, or at a limit of time or steps. It goes on for up to 510 fs after the hardest collision while a halogen, or a projectile heavier than He, is driven in and most of the energy is potential, since it may then rebound. This one first stopped at 241 fs, and was continued in case a displaced atom had been slow only at its turning point. If a bond has changed, an atom other than H is over 2 Å from its place, or the slab has gained or lost an atom, it's then relaxed with its back held, which is a sudden quench.", "surface": "The slab was cut from a glass that the learned potential PET-MAD-S 1.6 quenched from the melt, and that r²SCAN+rVV10 relaxed to zero stress. Its lower part is held, and carries three split water molecules. That potential placed the water, and annealed the slab, and r²SCAN+rVV10 then chose among several forms. This is one patch of 1.2 nm² of one glass, whose sites differ from each other and from other patches'. For this impact it was repeated sideways, to 2 times the area. The cell is Ga₂₄In₂₄Zn₂₄O₁₀₂H₁₂, over 233 Å², and 11.4 Å thick. Here only 40 atoms count as its back, and the rest are free.", "known_errors": "This is one trajectory, and no yield or mean. The first collision changes smoothly with the aim and the energy, but what leaves and what damage stays can change wholly with a shift of a few tenths of an Å, as a real surface's vibrations would bring. The surface is undamaged, where one under a plasma is soon disordered. The electrons stay in their ground state, so an ion's neutralisation energy and any heating of the electrons are left out. Along the part of its path that lies no more than 1 Å outside the slab, Lindhard and Scharff's formula puts the projectile's loss to them at 4.9 eV (10% of its energy), which is only a rough guide for so slow an atom. The usual cells' sizes and frictions were tested with the learned potential NEP89 and a ZBL repulsion, on 780 impacts of Ar at 25 to 75 eV on 13 surfaces, against cells of about 800 to 1,500 atoms, which for the amorphous ones were wider but no deeper. The projectile's fate was the same in 97%, and the energy that it kept differed by a mean 0.4% of the impact's. Where either cell lost an atom off its top, both lost as many in about 70%. The counts of broken bonds differed by 28% of their mean. This sort of impact hasn't been checked against measurements.", "depths": "Depths count down from the host's top, which is the highest atom of its own elements in the slab at rest, outside any loose molecule, and are negative above that. Bonds are judged by distance.", "first_atoms_near_the_line_of_flight_in_r²SCAN": [{"atom": "O", "depth_Å": 1.79, "off_the_line_by_Å": 1.13, "bonded_to": "3 Zn", "its_shortest_bond_Å": 1.83, "Bader_charge_e": -1.18}, {"atom": "Zn", "depth_Å": 2.44, "off_the_line_by_Å": 1.83, "bonded_to": "4 O", "its_shortest_bond_Å": 1.85, "Bader_charge_e": 1.25}, {"atom": "Zn", "depth_Å": 3.12, "off_the_line_by_Å": 1.03, "bonded_to": "4 O", "its_shortest_bond_Å": 1.9, "Bader_charge_e": 1.29}, {"atom": "O", "depth_Å": 4.2, "off_the_line_by_Å": 1.05, "bonded_to": "1 Ga and 3 Zn", "its_shortest_bond_Å": 1.87, "Bader_charge_e": -1.28}], "outcome_in_r²SCAN": "The Ar is reflected, and keeps 0.71 eV (1.4% of its energy). Nothing else leaves within 672 fs. Once relaxed, atoms of the slab that have moved by over 1 Å: 1 In, 1 Zn and 2 O (the deepest began 3.8 Å beneath the host's top). The furthest move is 2.00 Å. Bonds between its remaining atoms that are broken: 2 Zn–O and 2 In–O. New ones: 7 In–O (2.21 to 2.50 Å).", "the_trajectory_in_r²SCAN": {"fs": 672, "steps": 273, "the_projectile's_greatest_depth_Å": 5.64, "its_closest_approaches_Å": {"Ga": 2.28, "In": 1.76, "O": 1.59, "Zn": 1.58}, "what_came_clear": [{"what": "Ar", "through": "the top", "clear_after_fs": 612, "kinetic_energy_far_away_eV": 0.71, "degrees_from_the_normal": 30, "turned_by_degrees": 150, "cost_of_the_rest_of_its_way_when_taken_out_eV": 0.03}], "greatest_kinetic_energy_of_one_of_the_slab's_atoms_eV": {"O": {"in_the_trajectory": 8.43, "from_a_head-on_collision_of_two_free_atoms": 40.84}, "In": {"in_the_trajectory": 6.09, "from_a_head-on_collision_of_two_free_atoms": 38.3}, "Ga": {"in_the_trajectory": 1.39, "from_a_head-on_collision_of_two_free_atoms": 46.31}, "Zn": {"in_the_trajectory": 5.45, "from_a_head-on_collision_of_two_free_atoms": 47.08}}, "where_the_energy_is_at_the_end_eV": {"the_motion_of_all_that_left": 0.71, "the_motion_of_all_that_stayed": 8.64, "potential_energy": 14.53, "taken_up_by_friction": 25.24, "lost_by_the_total's_error": 0.86}, "some_steps": {"columns": ["fs", "the projectile's depth, Å", "its kinetic energy, eV", "its nearest atom, Å", "the slab's kinetic energy, eV", "the potential energy, eV"], "rows": [[0.8, -1.32, 50.02, "O 3.31", 0.0, -0.02], [5.0, -0.67, 49.87, "O 2.71", 0.0, 0.13], [9.2, -0.02, 48.58, "O 2.14", 0.03, 1.36], [13.5, 0.63, 43.38, "O 1.70", 0.67, 5.93], [18.2, 1.26, 36.07, "O 1.61", 4.37, 9.53], [23.3, 1.88, 30.46, "Zn 1.70", 8.78, 10.66], [26.6, 2.22, 26.18, "Zn 1.58", 10.89, 12.88], [28.9, 2.43, 25.03, "Zn 1.62", 13.25, 11.62], [82.5, 5.11, 4.86, "O 2.16", 24.0, 20.85], [243.7, 4.87, 0.64, "O 2.43", 15.82, 26.29], [391.7, 2.12, 1.12, "O 2.70", 13.75, 20.12], [585.6, -1.26, 0.75, "O 3.91", 10.92, 15.06], [626.5, null, null, null, 10.53, 14.0], [669.1, null, null, null, 8.9, 14.37]]}}, "the_hardest_collision": {"about": "The step with the greatest force on the projectile, before anything had left. Its potential energy counts from the slab at rest and the projectile far away, and is a single point in each method on r²SCAN's structures.", "fs": 26.6, "depth_Å": 2.22, "nearest_atom": "Zn", "distance_Å": 1.58, "r²SCAN_force_eV_per_Å": 33.0, "the_projectile's_kinetic_energy_eV": 26.18, "potential_energy_eV": {"r²SCAN": 12.88, "r²SCAN+rVV10": 12.64, "PBEsol": 12.21, "RPBE": 13.96}, "the_methods'_spread": "1.75 eV, which is 4% of the impact's energy"}, "afterwards": {"about": "The slab was relaxed in r²SCAN to forces of 0.05 eV/Å, which can leave a few tenths of an eV of strain. The lasting energy is that of this slab, and of each atom or group that was taken out, relaxed and at rest, over the untouched slab's and the free projectile's. The other methods' are single points on r²SCAN's structures.", "lasting_energy_eV (negative is downhill)": {"r²SCAN": 3.12, "r²SCAN+rVV10": 3.08, "PBEsol": 2.79, "RPBE": 2.88}, "methods_on_its_sign": "they agree", "starting_places_with_no_like_atom_within_1_Å": "1 In, 1 Zn and 2 O", "the_furthest_moves_of_over_1_Å": ["O from -0.92 -0.65 -1.79 to -1.11 -2.55 -2.39", "In from 3.28 2.55 -3.80 to 4.54 2.90 -4.31", "O from 1.24 3.05 -3.59 to 0.43 4.01 -3.82", "Zn from 0.45 -0.93 -3.12 to 0.61 -1.95 -3.02"]}, "starting_structure": {"about": "36 atoms at and beneath the first contact, relaxed in r²SCAN. All places are in Cartesian Å, with x and y from the aim, and z from the host's top. The line of flight crosses x = y = 0 at z = -1.18.", "cell": [[-10.511, 10.751, 0.0], [-11.147, -10.751, 0.0], [0.0, 0.0, 25.4]], "r²SCAN_gap_on_these_k-points_eV": 2.0, "atoms": ["O 3.98 -1.50 -0.42", "O -3.83 -2.51 -0.95", "O 0.80 4.60 -0.99", "In -1.17 4.45 -1.18", "Zn -2.62 -1.33 -1.62", "O -0.92 -0.65 -1.79", "Ga 3.59 -0.49 -1.89", "Zn -4.92 1.49 -2.03", "O 4.03 1.27 -2.21", "O -1.75 2.87 -2.40", "Zn -1.50 1.04 -2.44", "Ga 1.57 4.63 -2.59", "O -3.58 0.21 -2.61", "O -2.23 -4.68 -2.60", "O 4.91 -1.54 -2.88", "Zn 0.45 -0.93 -3.12", "O 2.34 -0.97 -3.20", "O 1.24 3.05 -3.59", "In 3.28 2.55 -3.80", "In -3.26 3.42 -3.81", "O 0.81 -4.81 -3.82", "O -0.57 0.89 -4.20", "In -1.09 -4.02 -4.23", "Ga 3.67 -1.86 -4.32", "Ga -4.04 -0.12 -4.41", "O -0.22 -2.09 -4.57", "Ga -0.19 2.65 -4.69", "O -3.92 1.68 -4.96", "O -1.60 3.88 -5.02", "O 3.43 1.43 -5.46", "O -2.82 -0.97 -5.48", "Zn -1.02 -0.40 -5.52", "O 2.85 -1.63 -6.06", "Zn 0.93 -2.24 -6.11", "O 0.55 2.35 -6.38", "O 0.01 -0.75 -7.24"]}, "run_times": ["r²SCAN relaxation in VASP, 2 runs (186 atoms): 4,363 to 9,011 s each on 32 vCPUs (AMD EPYC).", "single points of a free atom or molecule in VASP, in several spin states (r²SCAN) (1 atoms): 32 s on 16 vCPUs (AMD EPYC).", "a leg of a r²SCAN trajectory in VASP, 23 runs (187 atoms): 1,653 to 17,628 s each on 32 vCPUs (AMD EPYC, Intel Xeon).", "r²SCAN relaxation in VASP, after an impact, 4 runs (186 to 187 atoms): 7,033 to 15,195 s each on 32 vCPUs (AMD EPYC, Intel Xeon).", "single points in VASP (r²SCAN, r²SCAN+rVV10, PBEsol, RPBE), 3 runs (186 to 187 atoms): 1,682 to 1,854 s each on 32 vCPUs (AMD EPYC, Intel Xeon).", "single points of a free atom or molecule in VASP, in several spin states (r²SCAN, r²SCAN+rVV10, PBEsol, RPBE) (1 atoms): 54 s on 16 vCPUs (AMD EPYC).", "r²SCAN single point in VASP, with Bader's charges by critic2 (186 atoms): 1,355 s on 32 vCPUs (AMD EPYC)."]}